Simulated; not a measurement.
{"formula": "La5Ga2Sb", "space_group": "I4/mcm", "property": "magnetic moments under pressure", "method": {"name": "r²SCAN, from cells of slightly less and more volume with the shape and atoms relaxed, at 0 K", "program": "dft", "known_error": "In our tests of r²SCAN on three strongly magnetic metals, the net moment's fall with pressure was within 12% of the measured one in two of them, but three times too small in YFe₂, and in 29 crystals whose d ln m/d ln V was 1 or more, another meta-GGA found no magnetic order in half, and typically differed by a factor of two in the rest."}, "notes": ["The values leave out spin–orbit coupling.", "The remaining notes are on the crystal's structure and ground state.", "r²SCAN can give a metal moments that are too large, or that the real one lacks, and can choose the wrong order."], "caution": "Some of these results are doubtful; see the notes after them.", "structure": {"cell": {"a": 8.473, "c": 13.788}, "sites": [["La", "4c", 0, 0, 0], ["La", "16l", 0.1657, 0.6657, 0.1453], ["Ga", "8h", 0.3731, 0.8731, 0], ["Sb", "4a", 0, 0, 0.25]], "relaxed_in": "r²SCAN", "starting_structure": "a calculated one from the Alexandria database"}, "values": {"log_moment_slope_with_log_volume": null, "hydrostatic_bulk_modulus_GPa": 46.4}, "ground_state": {"method": "r²SCAN", "program": "dft", "energy_above_hull_meV_per_atom": 9, "magnetic_order": "ferromagnetic"}, "notes_on_the_results": {"notes": ["With 2% less and more volume (steps of 0.02 in ln V), and the shape and atoms relaxed, in the same magnetic order, the pressure changes by +0.97 and −0.89 GPa, which is a bulk modulus of 46.4 GPa. Each 1% of volume changes a by 0.29% and c by 0.42%.", "The integral of the spin density's size, which is 0.24 μB per atom, changes by −1.69% when squeezed and by +0.55% when stretched. Those make no single slope, as where the spin state changes. The squeezed side alone gives a d ln m/d ln V of 0.84 and the stretched side 0.27, and neither counts as a result."]}, "run_times": {"this_property": ["r²SCAN relaxation in a fixed cell, 7 runs (16 atoms, 200 k-points, spin-polarised): from 2.0 min (2 steps) to 5.2 min (4 steps) on 16 vCPUs (Intel Xeon), summing to 21 min."]}}